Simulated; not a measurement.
{"formula": "BaHf2F11", "space_group": "Ibam", "property": "surface energy and work function", "of": {"face": "(1 3 0)", "terminations": ["2 F, with F at 0.09 Å, half a plane of Ba2F6 at 1.01 Å, Hf at 1.29 Å, Hf at 1.52 Å, 9 F (out of 10 F) at 2.59 Å and 2 F at 3.17 Å beneath it as cut", "F (out of 10 F), with 2 F at 0.58 Å, F at 0.67 Å, half a plane of Ba2F6 at 1.60 Å, Hf at 1.88 Å, Hf at 2.10 Å and 10 F at 3.17 Å beneath it as cut"]}, "method": {"name": "r²SCAN on a slab", "program": "dft"}, "notes": ["The cut isn't flat, but goes round some atoms.", "The slab's two sides differ, so its energy and stress are their means, and any pair of numbers is in the order of the terminations.", "The slab is bare and stoichiometric. A learned potential (PET-OMat) chose its cut and starting positions, from which r²SCAN relaxed it, with its middle held.", "The values leave out spin–orbit coupling.", "The remaining notes are on the crystal's structure and ground state.", "r²SCAN can give a metal moments that are too large, or that the real one lacks, and can choose the wrong order."], "caution": "Some of these results are doubtful; see the notes after them.", "structure": {"cell": {"a": 7.806, "b": 10.411, "c": 12.194}, "sites": [["Ba", "4a", 0, 0, 0.25], ["Hf", "8j", 0.1269, 0.3214, 0], ["F", "4d", 0.5, 0, 0], ["F", "8j", 0.1351, 0.718, 0], ["F", "16k", 0.1002, 0.1945, 0.1234], ["F", "16k", 0.2471, 0.0813, 0.3833]], "relaxed_in": "r²SCAN", "starting_structure": "a calculated one from the Alexandria database", "slab": {"atoms": 112, "thickness_A": 12.7, "surface_cell": {"a": 12.19, "b": 14.19, "gamma": 64.6}}}, "values": {"mean_surface_energy_J_per_m2": null, "work_function_eV": null}, "ground_state": {"method": "r²SCAN", "program": "dft", "energy_above_hull_meV_per_atom": 106, "magnetic_order": "ferromagnetic", "kind_of_order_is_decided_in_this_method": false}, "notes_on_the_results": {"notes": ["More than 3.5 Å below the face, neighbouring atoms move 0.9 Å against each other as the slab relaxes, so it may no longer be a piece of this crystal. So its figures are unreliable, and none is given as a value.", "The cut breaks 7.7 Ba–F (2.66 Å) and 2.6 Hf–F (2.11 to 2.15 Å) bonds per nm², for the two new faces together.", "The remaining notes are on the crystal's structure and ground state.", "The magnetic order is undecided, since a rougher run with opposed spins, which are slight within the atomic spheres, ended near or below parallel spins and wasn't followed up.", "The ground state's Fermi level lies about 0.1 eV below a gap of about 7.5 eV, with 2 holes between them for every 28 atoms. The crystal's carriers and moments are those of holes in its anions' p bands. A functional without exact exchange spreads such holes too far, and so can a hybrid on the same symmetric structure. A real crystal would probably trap them, on single anions or in bonds between two, and not be a magnetic metal."], "on_the_method": {"known_error": "None applies, since it gives no value."}}, "run_times": {"this_property": ["The learned potential PET-OMat, first guess at the structure, which DFT may not use (28 atoms): 10 s on 4 vCPUs (AMD EPYC).", "The learned potential PET-OMat, screening and relaxations of candidate slabs, 6 runs: from 14 s (at most 96 atoms) to 16 min (at most 96 atoms, 11 faces) on 16 vCPUs, summing to 39 min.", "r²SCAN relaxation in a fixed cell, 4 runs (spin-polarised, cell with vacuum): from 3.0 min (56 atoms, 15 k-points, 22 steps) to 39 min (112 atoms, 9 k-points, 12 steps) on 16 vCPUs, summing to 81 min.", "r²SCAN single point, 7 runs (spin-polarised): from 2.3 min (28 atoms, 462 k-points) to 36 min (112 atoms, 20 k-points, cell with vacuum) on 16 vCPUs, summing to 72 min.", "r²SCAN single point with band energies (56 atoms, 35 k-points, bands at 14 k-points, spin-polarised, cell with vacuum): 4.6 min on 16 vCPUs (Intel Xeon).", "Together these used 53 vCPU-hours.", "These runs were for 4 cuts of its faces together."]}}